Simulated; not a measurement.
{"reaction": "V(NtBu)(OH)3 → V(NtBu)(OH)2 + OH", "what": "Loss of OH from (tert-butylimido)trihydroxovanadium as a radical, in the gas", "ligands": {"NtBu": "tert-butylimido", "OH": "hydroxo"}, "about": "Each species is calculated as one uncharged molecule in vacuum, in its lowest form found, whatever its form in a real solid, liquid or vapour. Molecules are chosen to fill series, and some have never been made.", "series": ["Loss of OH from M(NtBu)(OH)3 as a radical, in the gas", "Loss of X from V(NtBu)X3 as a radical, in the gas"], "method": {"program": "The DFT code, in Gaussian basis sets, with all electrons and scalar relativity (X2C).", "structures": "Shapes, conformers and spins were searched with the learned potential OrbMol-v2. The lowest few of each spin were then relaxed in PBE0-D3(BJ), which also gave the harmonic vibrations. That used x2c-TZVPPall on C and H, and the energies' basis on other atoms.", "energies": "Single points on those structures, each with a search for lower electronic states, in x2c-TZVPPall (quadruple zeta from K on) with added diffuse functions, and with no counterpoise correction. Open shells are unrestricted, and so is a singlet where that lowers it. Each species has the spin that is lowest in ωB97M-V, which is the main method. ωB97M(2) is a double hybrid. Its second-order term can fail badly for a partly filled d shell, above all in the first row.", "CCSD(T)": "On restricted Hartree–Fock orbitals, in x2c-TZVPPall, plus MP2's change on going to x2c-QZVPPall with added diffuse functions. Hf to Hg instead have cc-pwCVTZ-PP and cc-pwCVQZ-PP, with core potentials. The valence is correlated, with any shells just under it, and the rest is frozen. It isn't extrapolated to a complete basis.", "thermal_terms": "An ideal gas at 1 bar, of rigid rotors with PBE0-D3(BJ)'s unscaled harmonic vibrations. The entropy of modes under about 100 cm⁻¹ is damped by Grimme's formula. Only one conformer counts, so entropies and free energies of floppy molecules are rough. All the methods share these terms, and the spin–orbit shift.", "charges_and_bond_orders": "Intrinsic charges and spin populations come from the DFT code's own form of intrinsic atomic orbitals, and bond orders are Wiberg–Mayer indices in similar orbitals.", "spin_orbit_coupling": "Only degenerate radicals' first-order lowering is counted, from their PBE0 orbitals, or for a free atom from the DFT code's built-in PBE atom."}, "check_against_measurements": "This reaction counts as unchecked, as the check had too few cases like it. On 30 measured transition metals' bond enthalpies (nearly all to F, Cl or methyl, and none of them to Zr or Hf), ωB97M-V is off by a mean of 18 kJ/mol (4.8%), and passes the marks that were set beforehand.", "check_of_the_search": "Of 139 random reactions that were searched again, with 2.5 times the effort and other random starts, 0 of 263 species and 2 of 32 saddles came out over 4 kJ/mol lower. The largest fall in a barrier was 41 kJ/mol (13%). The reaction enthalpies moved by a mean of 0.1 kJ/mol (0.04%). That leaves out 1 whose repeat hadn't ended.", "doubts": ["Some of these results are doubtful; see the notes after them."], "products_less_reactants": {"enthalpy_at_298_K_kJ_per_mol": {"ωB97M-V": 375.4, "PBE0-D3(BJ)": 380.9, "r²SCAN-D4": 416.6, "ωB97M(2)": 420.6, "CCSD(T)": 404.7}, "agreement": "The 5 values agree on its sign. They span 45 kJ/mol, or 12% of ωB97M-V's.", "its_parts_kJ_per_mol": {"ωB97M-V electronic energy": 387.3, "spin–orbit shift": -0.8, "PBE0-D3(BJ) zero-point energy": -17.1, "heating to 298 K": 6.0}, "PBE0-D3(BJ)_entropy_at_298_K_J_per_mol_K": 186, "ωB97M-V_Gibbs_energy_at_1_bar_kJ_per_mol": {"298 K": 320, "500 K": 283, "700 K": 246}, "D3(BJ)_dispersion's_part_of_PBE0's_value_kJ_per_mol": 6.8}, "the_broken_bond_in_PBE0-D3(BJ)": {"ligand": "OH", "distances_Å": {"V–O": 1.779}, "bond_order": 0.92, "relaxed_force_constant_N_per_m": 377, "ligand's_intrinsic_charge_e": -0.38, "ligand's_Bader_charge_e": -0.54, "electronic_energy_to_part_the_unrelaxed_fragments_kJ_per_mol": 429, "their_relaxation_afterwards_kJ_per_mol": {"the rest": -35, "the ligand": -1}}, "ceilings_on_the_rate": {"method": "A rough ceiling, as no path was searched: the equilibrium constant, times the rate at which the two products would rejoin if every collision of hard spheres 5 Å across did so, and at most kT/h. A barrier to rejoining, a change of spin or the need to line up makes the real rate lower, perhaps by powers of ten. It's the forward rate alone, in the high-pressure limit, so a small molecule at a reactor's pressure can be far slower, and a surface far faster. The rates aren't checked against measurements, and an error of 10 kJ/mol changes one 8-fold at 300 °C. The methods share their entropies, whose error can be tenfold too, and isn't in the spread.", "200 °C": {"log10_of_the_rate_per_s": {"ωB97M-V": -21.8, "PBE0-D3(BJ)": -22.4, "r²SCAN-D4": -26.3, "ωB97M(2)": -26.8, "CCSD(T)": -25.0}, "spread_across_methods_in_powers_of_ten": 5.0, "in_ωB97M-V": {"set_by": "the products' parting", "ΔH_kJ_per_mol": 375, "log10_of_the_prefactor_of_exp(−ΔH/RT)_per_s": 19.7}}, "300 °C": {"log10_of_the_rate_per_s": {"ωB97M-V": -14.6, "PBE0-D3(BJ)": -15.1, "r²SCAN-D4": -18.3, "ωB97M(2)": -18.7, "CCSD(T)": -17.3}, "spread_across_methods_in_powers_of_ten": 4.1, "in_ωB97M-V": {"set_by": "the products' parting", "ΔH_kJ_per_mol": 375, "log10_of_the_prefactor_of_exp(−ΔH/RT)_per_s": 19.6}}, "400 °C": {"log10_of_the_rate_per_s": {"ωB97M-V": -9.6, "PBE0-D3(BJ)": -10.0, "r²SCAN-D4": -12.8, "ωB97M(2)": -13.1, "CCSD(T)": -11.8}, "spread_across_methods_in_powers_of_ten": 3.5, "in_ωB97M-V": {"set_by": "the products' parting", "ΔH_kJ_per_mol": 374, "log10_of_the_prefactor_of_exp(−ΔH/RT)_per_s": 19.5}}}, "species": [{"species": "V(NtBu)(OH)3", "name": "(tert-butylimido)trihydroxovanadium", "formula": "C4H12NO3V", "spin": "singlet", "starts_relaxed": {"by the learned potential": 40, "by DFT, until clearly higher": 2}, "in_PBE0-D3(BJ)": {"bonds_to_the_centre": [{"ligand": "NtBu", "count": 1, "distances_Å": {"V–N": 1.604}, "bond_order": 2.14, "relaxed_force_constant_N_per_m": 781, "ligand's_intrinsic_charge_e": -0.27}, {"ligand": "OH", "count": 3, "distances_Å": {"V–O": 1.779}, "bond_order": 0.92, "relaxed_force_constant_N_per_m": 377, "ligand's_intrinsic_charge_e": -0.38}], "angles_degrees": {"N–V–O": [109], "O–V–O": [110]}, "centre's_charge_e": {"intrinsic": 1.42, "Bader": 2.2}, "dipole_moment_D": 5.01, "highest_filled_level_eV": -7.87, "orbital_gap_eV": 6.56, "zero_point_energy_kJ_per_mol": 441.0, "entropy_at_298_K_J_per_mol_K": 445, "strongest_harmonic_infrared_bands_[cm⁻¹,km/mol]": [[654, 429], [731, 186], [796, 217], [1349, 266], [3934, 324]], "atoms_Å": "V 0.000 0.000 0.000; C 2.955 -2.388 0.276; C 2.845 -1.001 -0.354; C 3.790 -0.024 0.341; C 3.153 -1.069 -1.849; N 1.502 -0.531 -0.188; H 2.267 -3.084 -0.207; H 3.970 -2.774 0.165; H 2.716 -2.345 1.340; H 3.698 0.972 -0.095; H 3.558 0.040 1.405; H 4.824 -0.355 0.231; H 2.467 -1.754 -2.350; H 3.056 -0.083 -2.304; H 4.173 -1.424 -2.008; O 0.045 1.502 0.952; H 0.863 1.881 1.272; O -0.941 -1.245 0.853; H -0.560 -2.077 1.131; O -0.698 0.309 -1.606; H -0.211 0.163 -2.417"}}, {"species": "V(NtBu)(OH)2", "name": "(tert-butylimido)dihydroxovanadium", "formula": "C4H11NO2V", "spin": "doublet", "⟨S²⟩_in_ωB97M-V": 0.775, "starts_relaxed": {"by the learned potential": 36, "by DFT, until clearly higher": 1}, "in_PBE0-D3(BJ)": {"bonds_to_the_centre": [{"ligand": "NtBu", "count": 1, "distances_Å": {"V–N": 1.626}, "bond_order": 2.07, "relaxed_force_constant_N_per_m": 708, "ligand's_intrinsic_charge_e": -0.38}, {"ligand": "OH", "count": 2, "distances_Å": {"V–O": 1.786}, "bond_order": 0.89, "relaxed_force_constant_N_per_m": 362, "ligand's_intrinsic_charge_e": -0.45}], "angles_degrees": {"N–V–O": [117, 118], "O–V–O": [125]}, "centre's_charge_e": {"intrinsic": 1.27, "Bader": 1.9}, "centre's_intrinsic_spin_population": 1.24, "dipole_moment_D": 2.34, "highest_filled_level_eV": -6.6, "orbital_gap_eV": 5.05, "zero_point_energy_kJ_per_mol": 401.4, "entropy_at_298_K_J_per_mol_K": 448, "strongest_harmonic_infrared_bands_[cm⁻¹,km/mol]": [[508, 132], [702, 156], [811, 174], [1322, 250], [3951, 272]], "atoms_Å": "V 0.000 0.000 0.000; C 2.782 -2.596 0.509; C 1.349 -2.542 1.035; C 0.559 -3.753 0.541; C 1.350 -2.502 2.563; N 0.725 -1.346 0.553; H 3.283 -3.500 0.861; H 3.347 -1.728 0.854; H 2.788 -2.598 -0.582; H 0.537 -3.772 -0.550; H -0.468 -3.710 0.905; H 1.015 -4.680 0.895; H 0.329 -2.442 2.943; H 1.819 -3.403 2.965; H 1.902 -1.632 2.921; O -1.640 -0.176 -0.685; H -2.197 -0.945 -0.794; O 0.904 1.537 0.116; H 1.775 1.732 0.458"}}, {"species": "OH", "name": "hydroxyl radical", "formula": "HO", "smiles": "[OH]", "spin": "doublet", "⟨S²⟩_in_ωB97M-V": 0.753}], "notes_on_the_results": {"doubts": ["ωB97M-V's reaction energy is 29 kJ/mol below CCSD(T)'s 417 (both electronic), so the main value is unsure."]}, "run_times": ["search over shapes, conformers and spins, with the learned potential OrbMol-v2, 3 runs (2 to 21 atoms): 14 to 244 s each on 4 vCPUs (AMD EPYC, Intel Xeon).", "PBE0-D3(BJ) relaxations and vibrations, in the DFT code, 2 runs (19 to 21 atoms): 291 to 375 s each on 8 vCPUs (AMD EPYC).", "single points in four functionals, with PBE0's charges and bond orders, in the DFT code, 2 runs (19 to 21 atoms): 214 to 297 s each on 8 vCPUs (AMD EPYC).", "PBE0-D3(BJ) relaxations and vibrations, in the DFT code (2 atoms): 5 s on 4 vCPUs (AMD EPYC).", "single points in four functionals, with PBE0's charges and bond orders, in the DFT code (2 atoms): 8 s on 4 vCPUs (AMD EPYC).", "CCSD(T) in a triple-zeta basis, and MP2 in a quadruple-zeta one, in the DFT code (21 atoms): 655 s on 32 vCPUs (AMD EPYC).", "CCSD(T) in a triple-zeta basis, and MP2 in a quadruple-zeta one, in the DFT code (19 atoms): 90 s on one H200.", "CCSD(T) in a triple-zeta basis, and MP2 in a quadruple-zeta one, in the DFT code (2 atoms): 3 s on 4 vCPUs (AMD EPYC).", "PBE0-D3(BJ) single points of the two unrelaxed fragments, in the DFT code (19 atoms): 18 s on 8 vCPUs (AMD EPYC)."]}